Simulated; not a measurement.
{"series": "Core levels after adsorption of O2 on Si₀.₅Ge₀.₅(100)", "what_changes": "how the surface is ended", "about": "These values are gathered from the members' own records, and the series may have further members that aren't given here. A pair of members is compared in the methods that have both. The methods disagree on it if two put it in opposite orders, each by more than any stated margin, and it's otherwise too close to tell if one is within that margin. Signs are counted likewise. A percentage is null where the mean size is within the margin. Agreement between methods doesn't show that they're right.", "quantities": [{"quantity": "O 1s binding energy from the clean face's vacuum level, in eV", "methods_and_checks": ["Plane-wave PAW DFT in VASP 6.6.1, as the difference of total energies with and without a core hole, corrected on a surface for the hole's periodic images. Each functional takes the same structure, which r²SCAN+rVV10 in our DFT code relaxed, mostly from a learned potential's proposal. Each element's binding energies are tied to one measured line, so the functionals' agreement on their size shows little, and it's their changes between members that test them. The runs have a frozen core, and on our test molecules r²SCAN's 2p shifts of Al, Si, P and S were on average 6 to 7% larger than all-electron PySCF's, by up to 0.6 eV, and some metals' were off by as large a share or more. A small shift whose initial- and final-state parts nearly cancel can be off by a larger one. A member with unlike atoms of an element gives the sort that its note names. Unless the quantity names an element, that atom can be of another element from one member to the next, as the one that binds comes first. Outside metals each face has its own zero, its vacuum level, so a change of binding energy between faces includes that of their potentials, and spectra wouldn't show it as it stands. Members can differ in their site and coverage, and their own records have the known errors."], "members": [{"member": "bare Si₀.₅Ge₀.₅(100), with buckled dimers (p(2×2))", "note": "1s of O in O2, bonded to O, and to Si of the surface; its own record has a doubt. Its energy was slow to settle, probably as electrons drifted into a level that the hole pulls down, so every functional's value may include some or all of that transfer.", "r²SCAN": 536.39, "HSE06": 536.37, "PBEsol": 536.52}, {"member": "Si₀.₅Ge₀.₅(100)-(2×1), with one Cl on each dimer atom", "note": "1s of O in O2, bonded to O, and to Si of the surface; the mean of 1 at 536.92 and 1 at 537.62 in r²SCAN; its own record has a doubt. At least one line's energy was slow to settle, probably as electrons drifted into a level that the hole pulls down, so every functional's value may include some or all of that transfer.", "r²SCAN": 537.27, "HSE06": 537.56, "PBEsol": 537.24}], "agreement": {"margin": 0.1, "all methods": {"on_each_member's_sign": {"agree": 2, "disagree": 0}, "on_each_pair's_order": {"agree": 1, "disagree": 0}}, "HSE06 against r²SCAN": {"on_each_member's_sign": {"agree": 2, "disagree": 0}, "on_each_pair's_order": {"agree": 1, "disagree": 0}, "mean_difference": 0.135, "mean_absolute_difference_as_percent_of_the_mean_size": 0.0, "mean_absolute_difference_in_changes_between_members_as_percent_of_their_mean_size": 35.2}, "PBEsol against r²SCAN": {"on_each_member's_sign": {"agree": 2, "disagree": 0}, "on_each_pair's_order": {"agree": 1, "disagree": 0}, "mean_difference": 0.05, "mean_absolute_difference_as_percent_of_the_mean_size": 0.0, "mean_absolute_difference_in_changes_between_members_as_percent_of_their_mean_size": 18.2}}}, {"quantity": "shift from the substrate's own line, of a surface atom that the species has changed, in eV", "methods_and_checks": ["Plane-wave PAW DFT in VASP 6.6.1, as the difference of total energies with and without a core hole, corrected on a surface for the hole's periodic images. Each functional takes the same structure, which r²SCAN+rVV10 in our DFT code relaxed, mostly from a learned potential's proposal. Each element's binding energies are tied to one measured line, so the functionals' agreement on their size shows little, and it's their changes between members that test them. The runs have a frozen core, and on our test molecules r²SCAN's 2p shifts of Al, Si, P and S were on average 6 to 7% larger than all-electron PySCF's, by up to 0.6 eV, and some metals' were off by as large a share or more. A small shift whose initial- and final-state parts nearly cancel can be off by a larger one. A member with unlike atoms of an element gives the sort that its note names. Unless the quantity names an element, that atom can be of another element from one member to the next, as the one that binds comes first. Outside metals each face has its own zero, its vacuum level, so a change of binding energy between faces includes that of their potentials, and spectra wouldn't show it as it stands. Members can differ in their site and coverage, and their own records have the known errors."], "members": [{"member": "bare Si₀.₅Ge₀.₅(100), with buckled dimers (p(2×2))", "note": "2p3/2 of surface Si bonded to Si and 2 Ge, and to O of the species", "r²SCAN": 0.34, "HSE06": 0.36, "PBEsol": 0.3}, {"member": "Si₀.₅Ge₀.₅(100)-(2×1), with one Cl on each dimer atom", "note": "2p3/2 of surface Si bonded to Cl, Ge and Si, and to O of the species", "r²SCAN": 1.63, "HSE06": 1.7, "PBEsol": 1.42}], "agreement": {"margin": 0.1, "all methods": {"on_each_member's_sign": {"agree": 2, "disagree": 0}, "on_each_pair's_order": {"agree": 1, "disagree": 0}}, "HSE06 against r²SCAN": {"on_each_member's_sign": {"agree": 2, "disagree": 0}, "on_each_pair's_order": {"agree": 1, "disagree": 0}, "mean_difference": 0.045, "mean_absolute_difference_as_percent_of_the_mean_size": 4.6, "mean_absolute_difference_in_changes_between_members_as_percent_of_their_mean_size": 3.9}, "PBEsol against r²SCAN": {"on_each_member's_sign": {"agree": 2, "disagree": 0}, "on_each_pair's_order": {"agree": 1, "disagree": 0}, "mean_difference": -0.125, "mean_absolute_difference_as_percent_of_the_mean_size": 12.7, "mean_absolute_difference_in_changes_between_members_as_percent_of_their_mean_size": 13.2}}}]}